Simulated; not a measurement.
{"formula": "SrTaO2N", "space_group": "Cc", "property": "piezoelectric response", "method": {"name": "r²SCAN, from the Berry phases and stresses of strained cells, the Born charges and the vibrations at Γ, at 0 K", "program": "dft", "known_error": "In our tests of r²SCAN on three crystals like wurtzite, d₃₃ was 2 to 20% from the measured one, and a soft crystal's coefficients, or those whose electrons' and atoms' parts largely cancel, can be much further off."}, "notes": ["The coefficients are the independent ones of one domain, in Voigt's notation, with x along a and y in the plane of a and b. e is for a held strain, and d for a free crystal. Both change sign in the inverted crystal.", "The values leave out spin–orbit coupling.", "The remaining notes are on the crystal's structure and ground state.", "The gap in r²SCAN is typically 20 to 30% too narrow, by our tests."], "structure": {"cell": {"a": 9.792, "b": 5.763, "c": 5.744, "beta": 125.68}, "sites": [["Sr", "4a", 0, 0.2493, 0], ["Ta", "4a", 0.2479, 0.2666, 0.7511], ["O", "4a", 0.2151, 0.0046, 0.4352], ["O", "4a", 0.4929, 0.1993, 0.971], ["N", "4a", 0.267, 0.4959, 0.0048]], "relaxed_in": "r²SCAN", "starting_structure": "a calculated one from the Open Quantum Materials Database"}, "values": {"largest_longitudinal_e_C_per_m2": 7.3, "largest_longitudinal_d_pC_per_N": 31.0, "largest_shear_d_pC_per_N": 48.2, "size_of_hydrostatic_d_pC_per_N": 32.3, "largest_longitudinal_g_mV_m_per_N": 34.0, "largest_thickness_coupling_k2_percent": 24.7, "largest_shear_thickness_coupling_k2_percent": 18.8, "largest_clamped_film_e31f_C_per_m2": 4.95, "largest_harvesting_figure_GPa": 24.2, "e_C_per_m2": {"e11": -0.79, "e12": -4.16, "e13": -3.08, "e15": 3.8, "e24": 0.38, "e26": 0.95, "e31": 1.3, "e32": 3.15, "e33": 4.2, "e35": -1.59}, "d_pC_per_N": null, "elastic_constants_GPa": {"C11": 333, "C12": 93.4, "C13": 90.7, "C22": 321, "C23": 72.7, "C33": 275, "C44": 61.4, "C55": 106, "C66": 74.2, "C15": 18.3, "C25": 26.0, "C35": 23.3, "C46": 43.2}}, "ground_state": {"method": "r²SCAN", "program": "dft", "energy_above_hull_meV_per_atom": 0, "magnetic_order": "none"}, "notes_on_the_results": {"notes": ["The longitudinal e is largest in size along (x, y, z) = (−0.61, 0.00, 0.79), at +7.30 C/m². Of that, +0.14 comes from the electrons with the atoms held, and +7.16 from the atoms' shifts.", "A plate's most nearly longitudinal thickness vibration has a coupling k² of up to 24.7%, with the plate's normal along (x, y, z) = (−0.51, 0.00, 0.86). Along it, the static permittivity with the cell held is 69.6, and the stiffness against stretching is 251 GPa. A shear thickness vibration's k² is up to 18.8%, with the normal along (x, y, z) = (−0.97, 0.00, 0.22). Its motion is along (x, y, z) = (0.19, 0.00, 0.98), with an e of 4.40 C/m² in size and a stiffness at zero field of 103 GPa. The static permittivity along that normal is 91.3.", "In a film that its substrate holds in the plane, the transverse coefficient e₃₁,f, which is the charge on its faces for a stretch in the plane, is up to 4.95 C/m² in size, with the film's normal along (x, y, z) = (−0.98, 0.00, 0.22). With that normal, e₃₁,f is +4.95 C/m² for a stretch along (x, y, z) = (0.00, 1.00, 0.00), against +2.12 for one across that. Of the +4.95, −0.16 comes from the electrons with the atoms held, and +5.11 from the atoms' shifts, to which the vibration at 195 cm⁻¹ (39% O, 31% Ta and 30% N, by kinetic energy) gives +2.79. The harvesting figure e₃₁,f²/ε is up to 24.2 GPa, with the normal along (x, y, z) = (−0.99, 0.00, 0.10), where e₃₁,f is 4.88 C/m² in size and the film's relative permittivity is 111.", "The strain coefficients d are too unsure to count one by one, since together they would change by more than a quarter with C₁₁, C₂₂, … C₆₆ each 1 GPa stiffer and the vibrations stiffer by their likely error. Most of that change comes from the vibrations, the lowest of which is at 50 cm⁻¹. The largest longitudinal d is less sensitive, and is 31.0 pC/N in size, with the field along c, which is (x, y, z) = (−0.58, 0.00, 0.81). A plate's largest voltage coefficient g is less sensitive, and is 34.0 mV m/N in size, with the field along (x, y, z) = (−0.40, 0.00, 0.92). The largest shear coefficient is less sensitive, and is 48.2 pC/N in size, with the field along (x, y, z) = (−0.97, 0.00, 0.26). The hydrostatic coefficient, which is the polarisation that an equal pressure on all sides gives, is less sensitive, and is 32.3 pC/N in size.", "The remaining notes are on the crystal's structure and ground state.", "The crystal's relaxation began in space group P1 with 10 atoms in the primitive cell, and ended within 0.03 Å of the higher symmetry of space group Cc."]}, "run_times": {"this_property": ["r²SCAN DFPT Γ-point phonons, permittivity and Born charges with their ground state (10 atoms, 5×5×5 k-mesh, further k-points of its own for the field's response): 48 s on 16 vCPUs (AMD EPYC).", "r²SCAN DFPT Γ-point phonons with their ground state (10 atoms, 8×8×8 k-mesh): 60 s on 16 vCPUs (AMD EPYC).", "r²SCAN single point with Berry-phase polarisation, 13 runs (10 atoms, 6×6×6 k-mesh): 30 to 50 s each on 4 vCPUs (Intel Xeon), summing to 7.5 min.", "Together these used 59 vCPU-minutes."]}}